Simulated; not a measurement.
{"formula": "Mo3Mn3C", "space_group": "Fd-3m", "property": "magnetocrystalline anisotropy and orbital moments", "method": {"name": "r²SCAN with spin–orbit coupling, by second variation with a local stand-in for r²SCAN's exchange–correlation kernel in the spins' response", "program": "dft", "known_error": "We haven't tested its orbital moments against measurements."}, "notes": ["Orbital moments are means over a site's atoms, within atomic spheres, in second variation, and positive where parallel to the atom's spin.", "The finest k-mesh has 125 points, with 197 empty bands and a smearing of 0.1 eV.", "The remaining notes are on the crystal's structure and ground state.", "r²SCAN can give a metal moments that are too large, or that the real one lacks, and can choose the wrong order.", "r²SCAN's large moments on Mn made several metals' volumes over 5% too large in our tests."], "values": {"anisotropy_constant_MJ_per_m3": null, "spin_magnetisation_T": 0.37, "orbital_moments_μB": {"spins along a": {"Mo": -0.003, "Mn1": 0.01, "Mn2": 0.012}}}, "structure": {"origin_choice": 2, "cell": {"a": 11.318}, "sites": [["Mo", "48f", 0.4372, 0.125, 0.125], ["Mn", "16c", 0, 0, 0], ["Mn", "32e", 0.2089, 0.2089, 0.2089], ["C", "16d", 0.5, 0.5, 0.5]], "relaxed_in": "r²SCAN", "starting_structure": "a calculated one from the Materials Project"}, "ground_state": {"method": "r²SCAN", "program": "dft", "energy_above_hull_meV_per_atom": 11, "magnetic_order": "ferrimagnetic"}, "notes_on_the_results": {"notes": ["In the calculated order, spins are opposed in all of the Mn1–Mn2 pairs at 2.45 Å and in none of the Mn2–Mn2 pairs at 2.69 Å. An element's sites are numbered as they come in the structure. The real crystal's pattern can be another.", "Spin–orbit coupling is added to the collinear state by second variation. In r²SCAN the spin moments within atomic spheres are Mo −0.15, Mn1 −2.77, Mn2 3.09, C 0.04 μB.", "The crystal and its order are cubic, so to second order in the coupling no direction is favoured. The fourth-order constant that is left isn't calculated. In a metal it is usually some hundredths of a MJ/m³, but can be much more where an atom has a large orbital moment."]}, "run_times": {"this_property": ["r²SCAN single point with force-theorem magnetic anisotropy (28 atoms, 5×5×5 k-mesh, spin-polarised): 60 s on 16 vCPUs (AMD EPYC)."]}}